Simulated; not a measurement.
{"formula": "Ti8CN2", "space_group": "C2/m", "property": "relaxed structure and formation energy", "method": {"name": "r²SCAN", "program": "dft", "known_error": "On alloys and other crystals with few anions or none in our tests, it missed measured formation enthalpies by 0.05 eV per atom and volumes by 1.5% on average. Its competing phases and elements may have used any of our builds. Put on one zero, their energies agreed within 0.13 meV per atom in nine of ten, but about one magnetic run in fifty ended in another state."}, "notes": ["A learned potential took the relaxation's first steps, and DFT finished it. No distortion of lower symmetry was looked for, except any that an order of spins or orbitals brings, so the crystal may be unstable against one.", "The hull is built from a list of measured and predicted phases of these elements, in the same method. Most of those were relaxed by a learned potential and then loosely by DFT, which in a few left the potential's cell as it was.", "In our tests the cohesive energies of 22 transition metals missed by 0.4 eV per atom on average, and a compound carries its elements' errors in proportion.", "The states at the Fermi level are averaged over about 0.1 eV.", "A label such as Ti1 counts that element's sites, in the structure's order.", "The formation energy is relative to ω-Ti (lower in r²SCAN than its usual form), graphite and N₂ molecules.", "Our list of phases has no other structure of this formula, so none was compared."], "caution": "Some of these results are doubtful; see the notes after them.", "values": {"formation_energy_eV_per_atom": -0.906, "energy_above_hull_meV_per_atom": 100, "cohesive_energy_eV_per_atom": 5.88, "band_gap_eV": 0.0, "states_at_fermi_level_per_eV_per_atom": 0.7, "unenhanced_sommerfeld_coefficient_mJ_per_K2_per_mol_of_atoms": 1.65, "density_g_per_cm3": 4.69, "volume_Å3_per_atom": 13.63, "magnetic_order": "antiferromagnetic", "kind_of_order_is_decided_in_this_method": false, "net_moment_μB_per_formula_unit": 0.0, "dimensions_of_bonding": 3, "is_polar": false, "nearest_neighbours_Å": {"Ti–N": 2.04, "Ti–C": 2.09}, "neighbours": {"Ti1": "1 N at 2.06 Å, 1 C at 2.09 Å (N–Ti–C 180°) and 12 Ti at 2.94 to 3.06 Å", "Ti2": "1 N at 2.04 Å and 12 Ti at 2.85 to 3.07 Å", "Ti3": "2 N at 2.09 and 2.10 Å, 1 C at 2.11 Å and 12 Ti at 2.90 to 3.10 Å", "C": "6 Ti (2 at 2.09 and 4 at 2.11 Å) [CTi₆ octahedron, angles 86 to 94°]", "N": "6 Ti at 2.04 to 2.10 Å [NTi₆ octahedron, angles 87 to 96°]"}, "lowest_mixture_of_other_formulas": [{"formula": "Ti6CN2", "space_group": "P4_2/mnm", "share_of_atoms": 0.818, "formation_energy_eV_per_atom": -1.229, "structure_is_from": "Alexandria"}, {"formula": "Ti", "share_of_atoms": 0.182}], "energy_above_that_mixture_meV_per_atom": 100}, "structure": {"cell": {"a": 10.303, "b": 5.997, "c": 5.111, "beta": 108.33}, "sites": [["Ti", "4i", 0.1271, 0, 0.7525], ["Ti", "4i", 0.3782, 0, 0.2693], ["Ti", "8j", 0.1292, 0.2414, 0.2543], ["C", "2a", 0, 0, 0], ["N", "4i", 0.2538, 0, 0.511]], "relaxed_in": "r²SCAN", "before_relaxation": {"source": "a calculated one from the Alexandria database", "space_group": "C2/m", "cell": {"a": 10.337, "b": 6.004, "c": 5.131, "beta": 108.5}, "sites": [["Ti", "4i", 0.1278, 0, 0.754], ["Ti", "4i", 0.3778, 0, 0.2665], ["Ti", "8j", 0.1286, 0.2417, 0.2554], ["C", "2a", 0, 0, 0], ["N", "4i", 0.2538, 0, 0.5097]]}}, "notes_on_the_results": {"notes": ["Through its 1 C and 1 N, Ti1 shares corners with 10 Ti (Ti–N/C–Ti 89 to 180°). Through its 1 N, Ti2 shares corners with 5 Ti (Ti–N–Ti 89 to 180°). Through its 1 C and 2 N, Ti3 shares edges with 2 Ti, and corners with 11 Ti (Ti–N/C–Ti 89 to 180°).", "The magnetic order is undecided, since the lowest states are too close to rank with confidence. Only some starts reach its moments, and DFT often gives such a metal moments that the real one lacks, so this one's may not be real."]}, "run_times": {"relaxation_and_ground_state": ["The learned potential PET-MAD, first guess at the structure, which DFT may not use (11 atoms): 13 s on 4 vCPUs (AMD EPYC).", "r²SCAN single point, 4 runs (11 atoms): from 13 s (216 k-points, light settings) to 17 s (252 k-points, light settings) on 4 vCPUs (AMD EPYC), summing to 60 s.", "r²SCAN single point, 17 runs: from 10 s (11 atoms, 216 k-points, spin-polarised, light settings) to 54 s (22 atoms, 375 k-points, spin-polarised) on 16 vCPUs (AMD EPYC), summing to 7.0 min.", "r²SCAN relaxation, 3 runs (spin-polarised): from 41 s (11 atoms, 245 k-points, 8 steps) to 1.7 min (22 atoms, 375 k-points, 6 steps) on 16 vCPUs (AMD EPYC), summing to 3.1 min.", "r²SCAN single point with band energies (22 atoms, 375 k-points, bands at 226 k-points, spin-polarised): 90 s on 16 vCPUs (AMD EPYC).", "Together these used 3.2 vCPU-hours."]}}